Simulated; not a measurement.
{"formula": "SiSe2", "space_group": "Ibam", "property": "relaxed structure and ground state", "method": {"name": "HSEsol", "program": "dft", "in_general": "The crystal is relaxed with density functional theory in a plane-wave PAW code, using HSEsol, a hybrid of PBEsol with a quarter of exact exchange at short range, with spin. DFT starts from a learned potential's guess (PET-MAD or PET-OMat) where that lies near the starting structure, and from the starting structure too where the guess goes far. A few collinear magnetic orders are tried wherever a moment survives, and the relaxation keeps the starting symmetry unless such an order lowers it. All this is at 0 K, for perfectly ordered crystals, without zero-point energy, spin–orbit coupling, a Hubbard U or long-range dispersion forces. Here r²SCAN relaxes each crystal first and searches its magnetic orders. HSEsol then relaxes it again on a coarser k-mesh, and its energy is corrected to the usual mesh by the change that r²SCAN shows between the two. In HSE06, where we tested it, that leaves an error of about 2 meV per atom in an insulator, and up to 20 in a metal. Where both functionals give a crystal no moments and a gap of over 0.15 eV, and r²SCAN shows that the coarser mesh displaces its structure, that is corrected in the same way.", "caveats": ["HSEsol keeps HSE06's screening length, which HSE06's authors chose partly by its agreement with 13 solids' measured band gaps, and this crystal may have been among them."]}, "values": {"volume_Å3_per_atom": 29.54, "density_g_per_cm3": 3.49, "formation_energy_eV_per_atom": -0.515, "band_gap_eV": 2.84, "least_direct_gap_eV": 2.94, "magnetic_order": "none"}, "structure": {"cell": {"a": 6.268, "b": 9.677, "c": 5.845}, "sites": [["Si", "4a", 0, 0, 0.25], ["Se", "8j", 0.2013, 0.1235, 0]], "relaxed_in": "HSEsol", "starting_structure": "a measured one from the Crystallography Open Database", "before_relaxation": {"space_group": "Ibam", "cell": {"a": 5.998, "b": 9.669, "c": 5.851}, "sites": [["Si", "4a", 0, 0, 0.25], ["Se", "8j", 0.2116, 0.1234, 0]]}}, "measured": ["Measured at an unlisted temperature: a = 5.998 Å, b = 9.669 Å and c = 5.851 Å (Peters and Krebs, Acta Crystallographica B 38, 1270, 1982; COD 2107125). The relaxed volume is 4.5% larger. In the measured cell, the relaxed fractional coordinates put every atom within 0.07 Å of its measured place."], "notes_on_the_results": {"notes": ["Relaxed SiSe₂: space group Ibam, 6 atoms in the primitive cell, 29.54 Å³ per atom, 3.49 g/cm³", "Neighbours: Si has 4 Se at 2.27 Å [SiSe₄ tetrahedron, angles 100 to 116°]. Se has 2 Si at 2.27 Å (80° apart). The shortest Si–Si distance is 2.92 Å.", "The strongest bonds, judged by their lengths, form chains, and the shortest contact between those is Se–Se at 3.86 Å.", "Formation energy: −0.515 eV per atom, from Si (space group Fd-3m) and trigonal Se (space group P3_121).", "Magnetism: no moments.", "r²SCAN had relaxed the crystal to 30.58 Å³ per atom.", "Band gap (HSEsol): 2.84 eV, indirect, from a point near k = (0.63, 0, 0) to the zone-boundary point k = (0, 1, 0). The least direct gap is 2.94 eV, at the zone-boundary point k = (0, 1, 0). On this structure r²SCAN's gap is 2.30 eV, and its least direct gap is 2.40 eV. Here k is in the reciprocal axes of the conventional cell."]}, "run_times": {"this_calculation": ["r²SCAN single point, 3 runs (6 atoms): from 4 s (32 k-points) to 8 s (240 k-points) on 4 vCPUs, summing to 18 s.", "r²SCAN relaxation (6 atoms, 48 k-points, 7 steps): 11 s on 4 vCPUs (Intel Xeon).", "r²SCAN relaxation (6 atoms, 240 k-points, 2 steps): 4 s on 16 vCPUs (AMD EPYC).", "HSEsol relaxation (6 atoms, 32 k-points, 9 steps): 3.6 min on 16 vCPUs (AMD EPYC).", "r²SCAN single point with band energies, 2 runs (6 atoms, 48 k-points): 4 s (bands at 11 k-points) and 7 s (bands at 76 k-points) on 4 vCPUs (Intel Xeon).", "HSEsol single point with band energies (6 atoms, 48 k-points, bands at 1 k-point): 25 s on 16 vCPUs (Intel Xeon).", "Together these used 68 vCPU-minutes."]}}